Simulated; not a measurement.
{"formula": "MnOs2F12", "space_group": "P-1", "property": "relaxed structure and formation energy", "method": {"name": "r²SCAN+U+rVV10 (U = 1.7 eV on Mn)", "program": "dft", "known_error": "On oxides and halides with a U in our tests, it missed measured formation enthalpies by 0.03 eV per atom and volumes by 2% on average; but in 131 F-rich crystals, r²SCAN+rVV10, mostly without a U, made every volume smaller than the measured one, by 6% on average. Its competing phases and elements may have used any of our builds. Put on one zero, their energies agreed within 0.13 meV per atom in nine of ten, but about one magnetic run in fifty ended in another state."}, "notes": ["The values with spin–orbit coupling rest on a further run, with no atom moved and the spins started along c. All the others leave it out.", "The hull is built from a list of measured and predicted phases of these elements, in the same method. Most of those were relaxed by a learned potential and then loosely by DFT, which in a few left the potential's cell as it was.", "The energies of the metals with a U, and of O₂, F₂ and Cl₂, each have a shift that is fitted to measured formation enthalpies.", "In our tests on fluorides of Cr and Co, the method favoured the metal's higher valence by about 0.2 eV per metal atom, which bears on the energy above the hull.", "A label such as F1 counts that element's sites, in the structure's order.", "The formation energy is relative to Mn's fitted energy, hcp Os and F₂'s fitted energy.", "Our list of phases has no other structure of this formula, so none was compared.", "Its gap is called direct or indirect in the zone of the magnetic cell, which is twice as large as the crystal's primitive cell and folds its bands.", "With spin–orbit coupling a gap in r²SCAN+U+rVV10 is usually too narrow, so it needn't be nearer the real one than the gap without.", "The magnetic orders were compared without spin–orbit coupling, which is strong on Os, and can change which is lowest.", "r²SCAN+U+rVV10 can choose the wrong magnetic order, or give one to a crystal that really has none."], "caution": "Some of these results are doubtful; see the notes after them.", "values": {"formation_energy_eV_per_atom": -2.189, "energy_above_hull_meV_per_atom": 0, "band_gap_eV": 2.06, "gap_is_direct": true, "least_direct_gap_eV": 2.06, "density_g_per_cm3": 5.57, "volume_Å3_per_atom": 13.18, "magnetic_order": "antiferromagnetic", "kind_of_order_is_decided_in_this_method": true, "net_moment_μB_per_formula_unit": 0.0, "formation_energy_with_spin_orbit_eV_per_atom": -2.191, "band_gap_with_spin_orbit_eV": 1.72, "dimensions_of_bonding": 2, "is_polar": false, "nearest_neighbours_Å": {"Os–F": 1.84, "Mn–F": 2.09}, "neighbours": {"Mn": "6 F (4 at 2.09 and 2 at 2.10 Å) [MnF₆ octahedron]", "Os": "6 F at 1.84 to 1.95 Å [OsF₆ octahedron, angles 87 to 94°]", "F1, F3 and F6": "1 Os at 1.94 to 1.95 Å and 1 Mn at 2.09 to 2.10 Å (Os–F–Mn 134 to 138°)", "F2, F4 and F5": "1 Os at 1.84 to 1.85 Å"}, "shortest_distances_of_other_pairs_Å": {"Mn–Os": 3.73}, "lowest_mixture_of_other_formulas": [{"formula": "OsF5", "space_group": "P2_1/c", "share_of_atoms": 0.8, "formation_energy_eV_per_atom": -1.921, "structure_is_from": "the Materials Project"}, {"formula": "MnF2", "space_group": "Pbcn", "share_of_atoms": 0.2, "formation_energy_eV_per_atom": -2.944, "structure_is_from": "the Materials Project"}], "energy_above_that_mixture_meV_per_atom": -64}, "structure": {"cell": {"a": 4.968, "b": 5.493, "c": 8.511, "alpha": 74.35, "beta": 89.88, "gamma": 63.18}, "sites": [["Mn", "1a", 0, 0, 0], ["Os", "2i", 0.2514, 0.5102, 0.7373], ["F", "2i", 0.0554, 0.268, 0.7902], ["F", "2i", 0.0267, 0.2605, 0.4495], ["F", "2i", 0.0183, 0.2613, 0.1344], ["F", "2i", 0.4413, 0.7382, 0.7065], ["F", "2i", 0.4805, 0.7304, 0.3696], ["F", "2i", 0.4725, 0.7357, 0.0581]], "relaxed_in": "r²SCAN+U+rVV10 (U = 1.7 eV on Mn)", "before_relaxation": {"source": "a calculated one from the Open Quantum Materials Database", "space_group": "P-1", "cell": {"a": 4.73, "b": 5.223, "c": 8.213, "alpha": 74.48, "beta": 89.62, "gamma": 63.46}, "sites": [["Mn", "1a", 0, 0, 0], ["Os", "2i", 0.2478, 0.5179, 0.727], ["F", "2i", 0.0403, 0.2626, 0.7756], ["F", "2i", 0.0419, 0.2402, 0.4679], ["F", "2i", 0.0496, 0.2515, 0.1392], ["F", "2i", 0.4537, 0.7563, 0.705], ["F", "2i", 0.4582, 0.7428, 0.3791], ["F", "2i", 0.4851, 0.7329, 0.0529]]}}, "notes_on_the_results": {"notes": ["DFT reaches this structure both by itself and after a learned potential has taken the relaxation's first steps. No distortion of lower symmetry was looked for, except any that an order of spins or orbitals brings, so the crystal may be unstable against one.", "Through its 6 F, Mn shares corners with 6 Os. Through its 6 F, Os shares corners with 3 Mn.", "The strongest bonds, judged by their lengths, form layers, and the shortest contact between those is F–F at 2.81 Å.", "The MnF₂ in the mixture lies 3 meV per atom below its usual form, which is in space group P4_2/mnm (COD 9007535).", "Occupations of the d shells' natural orbitals, out of 1 for each spin, with U = 1.7 eV on Mn: Mn, majority 1.00 × 2, 0.99, 0.98 × 2 and minority 0.07 × 2, 0.03, 0.02 × 2.", "Its band edges weren't searched for again with spin–orbit coupling, so its gap with that may be too wide.", "The crystal has moments on Os, which has no U, and in our tests on such compounds the gap in r²SCAN+U+rVV10 was typically a third of HSE06's."]}, "run_times": {"relaxation_and_ground_state": ["The learned potential PET-OMat, first guess at the structure, which DFT may not use (15 atoms): 17 s on 4 vCPUs (Intel Xeon).", "r²SCAN+U+rVV10 single point, 16 runs (spin-polarised): from 7 s to 17 s (both of those: 30 atoms, 16 k-points, light settings) on 16 vCPUs (Intel Xeon), summing to 2.5 min.", "r²SCAN+U+rVV10 single point, 2 runs (15 atoms, 32 k-points, spin-polarised, light settings): 21 to 22 s each on 4 vCPUs (Intel Xeon).", "r²SCAN+U+rVV10 relaxation, 8 runs (spin-polarised): from 8 s (15 atoms, 48 k-points, 2 steps) to 45 s (30 atoms, 112 k-points, 2 steps) on 16 vCPUs (Intel Xeon), summing to 3.8 min.", "r²SCAN+U+rVV10 single point with band energies, 3 runs (30 atoms, spin-polarised): from 12 s (16 k-points, bands at 14 k-points) to 67 s (112 k-points, bands at 54 k-points) on 16 vCPUs (Intel Xeon), summing to 2.4 min.", "r²SCAN+U+rVV10+SOC single point with band energies (30 atoms, 16 k-points, bands at 14 k-points): 55 s on 16 vCPUs (Intel Xeon).", "Together these used 2.6 vCPU-hours."]}}